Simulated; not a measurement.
{"series": "desorption of a group V dimer, as the reaction changes (crystal: Si; face: (001)-2×1; cover of the other sites: none; site: the two atoms of one dimer; strain: strained by −3.0% in its plane)", "what_changes": "the reaction", "about": "These values are gathered from the members' own records, and the series may have further members that aren't given here. A pair of members is compared in the methods that have both. The methods disagree on it if two put it in opposite orders, each by more than any stated margin, and it's otherwise too close to tell if one is within that margin. Signs are counted likewise. A percentage is null where the mean size is within the margin. Agreement between methods doesn't show that they're right.", "quantities": [{"quantity": "the reaction energy, in eV", "methods_and_checks": ["Plane-wave PAW DFT on slabs in the DFT code, with no zero-point terms. A learned potential proposed the structures, r²SCAN+rVV10 converged them, and any other method is a single point on those. This sort of step hasn't been checked against measurements. Where 17 of our saddles' energies from the gas were set against experiments, mostly for small molecules on silicon and metals, r²SCAN+rVV10 was off by 0.38 eV on average (70% of their mean size), and too low in 16. On the same structures the error was 0.30 eV (55%) in rev-vdW-DF2, 0.28 eV (51%) in RPBE. RPBE has no dispersion term, so can put a state that dispersion binds, as it does a large adsorbed molecule, far too high. The methods' agreement is therefore also counted without it."], "members": [{"member": "2 As (top layer) → As₂(g) + a dimer vacancy, at the two atoms of one dimer (bare As and bare As)", "r²SCAN+rVV10": 4.67, "HSE06-D3(BJ)": 5.31, "rev-vdW-DF2": 4.15, "RPBE": 3.36}, {"member": "2 Bi (top layer) → Bi₂(g) + a dimer vacancy, at the two atoms of one dimer (bare Bi and bare Bi)", "note": "The program warned of one of its states in rev-vdW-DF2.", "r²SCAN+rVV10": 4.61, "HSE06-D3(BJ)": 5.55, "rev-vdW-DF2": 4.39}, {"member": "2 P (top layer) → P₂(g) + a dimer vacancy, at the two atoms of one dimer (bare P and bare P)", "r²SCAN+rVV10": 4.48, "HSE06-D3(BJ)": 5.05, "rev-vdW-DF2": 4.04, "RPBE": 3.3}, {"member": "2 Sb (top layer) → Sb₂(g) + a dimer vacancy, at the two atoms of one dimer (bare Sb and bare Sb)", "note": "Its own record lists a doubt. The program warned of one of its states in rev-vdW-DF2.", "r²SCAN+rVV10": 4.78, "HSE06-D3(BJ)": 5.67, "rev-vdW-DF2": 4.55}]}]}